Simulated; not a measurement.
{"kind": "a ferroelectric domain wall in a random alloy", "material": "Ga₀.₆₃₀Sc₀.₃₇₀N", "phase": "wurtzite (P6₃mc), whose non-polar parent has flat hexagonal layers. That phase is assumed, and needn't be the stable one, nor switch in practice", "condition": "on its own relaxed lattice", "wall": "180° wall on (10-10), the zigzag inversion boundary IDB*", "method": "Plane-wave PAW DFT at 0 K, with no applied field and no zero-point energy, in the DFT code, whose builds are named with the runs below. The main method is r²SCAN+rVV10, on whose forces the structures were relaxed. The periodic cell has 216 sites and two walls, and is 26 Å long. It holds one random arrangement (number 3), with the guests spread evenly over the planes, and its lattice is the single domain's, relaxed in the host's shape. The wall's energy is the mean of four walls, from two cells in which the domains have changed places, so that the alloy's local preference for either domain cancels. One wall was then put at four places, 2.9 Å apart, which climbing elastic bands join, with the wall held flat, so that all the rows of atoms in one plane reverse together. A wall that moves row by row meets lower barriers. The learned potential PET-MAD proposed starts and steps. It relaxed 6 shaken copies of each single domain, 11 of each place of the wall and several starting paths for each band, and DFT tried the lowest. A copy of a single domain in which a row had reversed wasn't counted, though in a rich alloy one can be lower. The values in r²SCAN, PBEsol, LDA and HSE06 are single points on the main method's structures, stretched as each one's lattice of the pure host is, which tend to agree better than separate relaxations would. In a rich alloy the pure host's stretch leaves the other methods under stress. The DFT code's energies are on a shifted 2×2×1 k-mesh, at a cutoff of 540 eV (510 in HSE06). Its search for lower electronic states was on for each of those points, which were closed shells, without spin.", "numerical_checks": "One arrangement in a small cell is only a sample. Along one series of AlScN the wall's energy strayed from a smooth trend by up to about 20%. Barriers hold only for the cell that is named, since in AlN eight lone defects' effects on one changed by 100% of their mean size, on average, in a cell of twice the area.", "series": ["The 180° wall on (10-10), the zigzag inversion boundary IDB*, in GaN alloyed with Sc, in arrangement 3, changing the share of its Ga that is replaced", "The 180° wall on (10-10), the zigzag inversion boundary IDB*, in GaN with about 38% of its Ga replaced, in arrangement 3, changing the guests"], "lab_check": "No measured barrier or binding energy was found, nor any directly measured wall energy, so those are unchecked. The main method met five of six marks on walls' structure and gap, which were set beforehand. At GaN's (10-10) wall one domain's Ga layers lie 7.5 pm along c from the other's N layers, against a measured 8 ± 1 (7% less), and the wall expands by 4.7 pm, against 0 ± 4, which is the miss (1.7% of the planes' spacing; Labat et al., doi:10.1021/acsnano.5b03857). That plane is lower than (11-20), as is seen. The gap there is unchanged within 0.4%, where luminescence suggests a fall of 0.55% (arXiv:1607.04036). That met its mark only barely, so small changes of a gap shouldn't be trusted. In GaN with 31% Sc, the steps between facing columns are 2% larger for the metals, and 15% smaller for N, than those imaged in a film that its authors modelled at that share (arXiv:2312.08645).", "wall_energy_mJ_per_m2": {"r²SCAN+rVV10": 234, "r²SCAN": 221, "PBEsol": 213, "LDA": 232, "HSE06": 213}, "mean_barrier_of_the_three_steps_in_both_directions_mJ_per_m2": {"r²SCAN+rVV10": 297, "r²SCAN": 295, "PBEsol": 277, "LDA": 296, "HSE06": 296}, "agreement": "The methods agree on the sign of the wall's energy, and span 9% of the largest value. The methods agree on the sign of the mean barrier to one step of the wall, and span 7% of the largest value.", "frame": "The wall lies in the xy plane, with the domain A above it and B below, and a step moves it upwards, so that B grows. From the non-polar parent, A's cations are shifted against its anions towards +x, and B's towards −x, and at a 90° wall both towards +z as well. A row is a line of atoms along x.", "steps": [{"band": 1, "cations_in_the_rows_that_reverse": {"Ga": 8, "Sc": 4}, "barrier_upwards_and_downwards_eV": {"r²SCAN+rVV10": [1.68, 1.704], "r²SCAN": [1.669, 1.688], "PBEsol": [1.578, 1.587], "LDA": [1.664, 1.671], "HSE06": [1.664, 1.682]}}, {"band": 2, "cations_in_the_rows_that_reverse": {"Sc": 4, "Ga": 8}, "barrier_upwards_and_downwards_eV": {"r²SCAN+rVV10": [1.976, 2.228], "r²SCAN": [1.975, 2.225], "PBEsol": [1.832, 2.072], "LDA": [1.901, 2.163], "HSE06": [1.979, 2.224]}}, {"band": 3, "cations_in_the_rows_that_reverse": {"Ga": 7, "Sc": 5}, "barrier_upwards_and_downwards_eV": {"r²SCAN+rVV10": [1.864, 2.007], "r²SCAN": [1.877, 2.004], "PBEsol": [1.781, 1.883], "LDA": [1.858, 1.985], "HSE06": [1.889, 2.013]}}], "in_r²SCAN+rVV10": {"lattice_Å": {"a": 3.317, "c": 5.175}, "shift_between_the_domains_as_a_share_of_the_pure_host's": 0.902, "wall's_area_in_the_cell_Å2": 103.0, "pure_host's_wall_energy_mJ_per_m2": 343, "bonds_and_charges": {"about": "An ion's neighbours are the counter-ions within 1.27 times the mean of its three shortest bonds.", "in_a_single_domain": {"Sc": {"ions_by_number_of_neighbours": {"4": 40}, "shortest_mean_longest_bond_Å": [2.027, 2.08, 2.171], "least_and_most_Bader_charge": [1.87, 1.91]}, "N": {"least_and_most_Bader_charge": [-1.82, -1.65]}, "Ga": {"ions_by_number_of_neighbours": {"4": 68}, "shortest_mean_longest_bond_Å": [1.914, 1.962, 2.036], "least_and_most_Bader_charge": [1.61, 1.66]}}, "within_2.9_Å_of_the_walls": {"Sc": {"ions_by_number_of_neighbours": {"4": 17}, "shortest_mean_longest_bond_Å": [2.024, 2.078, 2.153], "least_and_most_Bader_charge": [1.88, 1.91]}, "N": {"least_and_most_Bader_charge": [-1.8, -1.64]}, "Ga": {"ions_by_number_of_neighbours": {"4": 31}, "shortest_mean_longest_bond_Å": [1.903, 1.961, 2.102], "least_and_most_Bader_charge": [1.62, 1.67]}}}}, "gap_on_the_k-mesh,_which_misses_Γ,_in_a_single_domain_and_with_the_walls_eV": {"r²SCAN+rVV10": [3.55, 3.42], "HSE06": [4.35, 4.22]}, "structure_in_r²SCAN+rVV10": {"about": "The atoms within 2.9 Å of the plane where the domains were joined, in Å.", "cell": [[10.351, 0.0, 0.0], [0.0, 9.951, 0.0], [-0.087, 1.589, 25.934]], "atoms": ["Ga -0.351 6.529 -1.942", "N 2.860 6.653 -1.862", "Sc -0.205 0.108 -1.993", "N 2.801 -0.131 -2.020", "Ga -0.386 3.360 -1.866", "N 2.925 3.444 -1.904", "Ga 4.823 6.698 -1.896", "N 8.060 6.488 -1.999", "Ga 4.788 -0.083 -1.934", "N 8.068 0.164 -1.900", "Sc 4.976 3.378 -1.930", "N 7.962 3.297 -1.803", "Ga 2.179 8.275 -1.039", "N 0.144 8.212 -1.096", "Sc 2.522 1.662 -0.952", "N 0.414 1.810 -1.062", "Ga 2.259 4.987 -0.994", "N 0.260 4.973 -0.985", "Sc 7.585 8.301 -1.024", "N 5.450 8.309 -1.001", "Ga 7.379 1.662 -0.950", "N 5.292 1.541 -0.946", "Ga 7.423 4.975 -1.005", "N 5.447 5.138 -0.978", "Sc 0.186 8.318 0.994", "N 2.295 8.417 0.913", "Sc 0.247 1.714 0.984", "N 2.332 1.631 1.110", "Ga 0.321 4.979 0.985", "N 2.315 4.896 0.978", "Ga 5.558 8.346 0.977", "N 7.586 8.380 1.038", "Ga 5.466 1.610 1.004", "N 7.478 1.665 1.006", "Ga 5.490 4.995 0.957", "N 7.459 4.881 0.928", "Ga 2.908 9.958 1.952", "N -0.341 10.014 2.068", "Ga 2.923 3.283 1.889", "N -0.352 3.434 1.868", "Sc 2.921 6.687 1.856", "N -0.244 6.555 1.951", "Ga 8.076 10.016 1.958", "N 4.880 9.936 1.934", "Ga 8.068 3.329 1.862", "N 4.870 3.313 1.744", "Sc 8.002 6.560 1.969", "N 5.051 6.680 1.905"]}, "run_times": ["r²SCAN+rVV10 relaxation of the unit cell, with starts or steps proposed by the learned potential PET-MAD, and its Berry phases (4 atoms): 25 s on 8 vCPUs (AMD EPYC).", "r²SCAN+rVV10 relaxations and elastic bands of a clean wall in the DFT code, with starts or steps proposed by the learned potential PET-MAD (36 atoms): 317 s on 8 vCPUs (AMD EPYC).", "r²SCAN+rVV10 single points, with a search for lower electronic states (36 atoms): 57 s on 8 vCPUs (AMD EPYC).", "r²SCAN+rVV10 relaxations of the alloy's two single domains, in the DFT code, with starts or steps proposed by the learned potential PET-MAD (216 atoms): 310 s on 16 vCPUs (AMD EPYC).", "r²SCAN+rVV10 relaxations of the alloy with the wall at one place, in the DFT code, with starts or steps proposed by the learned potential PET-MAD, 5 runs (216 atoms): 252 to 415 s each on 16 vCPUs (AMD EPYC, Intel Xeon).", "r²SCAN+rVV10 elastic bands of one step of the wall, in the DFT code, with starts or steps proposed by the learned potential PET-MAD, 3 runs (216 atoms): 1,600 to 3,152 s each on 16 vCPUs (AMD EPYC, Intel Xeon).", "r²SCAN+rVV10 single points, with a search for lower electronic states (216 atoms): 5,822 s on 16 vCPUs (Intel Xeon).", "r²SCAN relaxation of the unit cell, with starts or steps proposed by the learned potential PET-MAD, and its Berry phases (4 atoms): 25 s on 8 vCPUs (AMD EPYC).", "r²SCAN single points, with a search for lower electronic states (216 atoms): 2,173 s on 16 vCPUs (Intel Xeon).", "PBEsol relaxation of the unit cell, with starts or steps proposed by the learned potential PET-MAD, and its Berry phases (4 atoms): 22 s on 8 vCPUs (AMD EPYC).", "PBEsol single points, with a search for lower electronic states (216 atoms): 556 s on 16 vCPUs (Intel Xeon).", "LDA relaxation of the unit cell, with starts or steps proposed by the learned potential PET-MAD, and its Berry phases (4 atoms): 28 s on 8 vCPUs (AMD EPYC).", "LDA single points, with a search for lower electronic states (216 atoms): 906 s on 16 vCPUs (Intel Xeon).", "HSE06 relaxation of the unit cell, with starts or steps proposed by the learned potential PET-MAD (4 atoms): 28 s on 8 vCPUs (AMD EPYC).", "HSE06 single points, with a search for lower electronic states (216 atoms): 7,767 s on 32 vCPUs (AMD EPYC)."]}